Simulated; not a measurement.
{"formula": "KMgBr2Cl", "space_group": "P2_1/m", "property": "effective masses", "method": {"name": "r²SCAN+rVV10 without spin–orbit coupling or phonons, as the bare bands' conductivity masses, averaged over each edge's carriers at 300 K", "program": "The DFT code and BoltzTraP2 26.3.1", "known_error": "We have no test on bands as narrow as its holes', whose masses depend strongly on the functional, and whose real carriers often hop as small polarons, while in our tests the electrons' masses of 12 semiconductors were 8% off HSE06's."}, "notes": ["A carrier's mass is the harmonic mean over directions.", "The distance to the next band is the least at one k-point, among the states within 0.1 eV of the edge.", "Coordinates of k are in the reciprocal axes of the conventional cell.", "The remaining notes are on the crystal's structure and ground state.", "The gap of a halide in r²SCAN+rVV10 is typically 25 to 35% too narrow, by our tests."], "values": {"electron_mass_mₑ": 0.36, "electron_masses_by_direction_mₑ": {"along b": 0.31, "at 8° from c": 0.38, "at 8° from the normal to the bc plane": 0.41}, "electron_density_of_states_mass_mₑ": 0.36, "effective_density_of_conduction_states_at_300_K_per_cm3": 5.4e+18, "conduction_bottom_at": "Γ", "distance_to_the_next_conduction_band_eV": 0.86, "hole_mass_mₑ": 4.3, "hole_masses_by_direction_mₑ": {"at 19° from c": 2.5, "along b": 5.0, "at 19° from the normal to the bc plane": 9.4}, "hole_density_of_states_mass_mₑ": 8.1, "effective_density_of_valence_states_at_300_K_per_cm3": 5.8e+20, "valence_top_at": "near k = (0.24, 0.05, 0.35)", "distance_to_the_next_valence_band_eV": 0.11}, "structure": {"cell": {"a": 8.507, "b": 4.028, "c": 8.333, "beta": 100.3}, "sites": [["K", "2e", 0.1952, 0.25, 0.3536], ["Mg", "2e", 0.3454, 0.25, 0.8294], ["Br", "2e", 0.5988, 0.25, 0.3646], ["Br", "2e", 0.6687, 0.25, 0.9456], ["Cl", "2e", 0.0697, 0.25, 0.7209]], "relaxed_in": "r²SCAN+rVV10", "starting_structure": "a calculated one from the Alexandria database"}, "ground_state": {"method": "r²SCAN+rVV10", "program": "dft", "energy_above_hull_meV_per_atom": 48, "magnetic_order": "none"}, "run_times": {"this_property": ["r²SCAN+rVV10 single point with band energies, 6 runs (10 atoms, 36 k-points): from 3 s (bands at 56 k-points) to 12 s (bands at 320 k-points) on 16 vCPUs, summing to 44 s.", "r²SCAN+rVV10 single point with band energies (10 atoms, 36 k-points, bands at 1 k-point): 7 s on 4 vCPUs (Intel Xeon).", "BoltzTraP2, band interpolation and Boltzmann transport (10 atoms, 6 bands, 620 irreducible k-points): 25 s on 4 vCPUs (Intel Xeon).", "Together these used 14 vCPU-minutes."]}}